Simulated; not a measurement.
{"formula": "Ba2MgAu4Al3", "space_group": "P-4m2", "property": "optical response and colour of a metal", "method": {"name": "r²SCAN", "program": "dft", "known_error": "In our tests on 21 metals, its reflectance near 633 nm missed the measured one by 4 percentage points in the median, but by 19 to 28 in copper, TiN and AuAl₂, and in an earlier test by 38 in VN."}, "notes": ["The spectrum is that of independent particles, without local fields or spin–orbit coupling. The free electrons' damping isn't calculated, but taken as 0.1 eV. The transitions between bands are smeared by 0.1 eV, and their lifetimes, which would smooth peaks and dips, are left out.", "A reflectance is a flat surface's at normal incidence, and the colour is that of its mirror reflection in daylight. They and ε are means over polarisations. The film is free-standing and has that mean ε, and the sunlight is AM1.5G. The sphere is far smaller than the wavelength, and a value for a range is a mean over photon energy.", "r²SCAN puts the filled d bands of Au too high, so any transitions from them begin too low, in a true metal by some tenths of an eV.", "The lowest plasmon is taken as the first energy at which ε₁ rises through zero with an ε₂ under 2, or under 5 if that zero is sharp. The strongest peak of energy loss can lie far higher. Over 8 eV ε₁ often grazes zero, so the plasmon can be many eV wide, and another zero could have counted. Its energy hasn't been tested against measurement."], "structure": {"cell": {"a": 4.717, "c": 10.461}, "sites": [["Ba", "2g", 0, 0.5, 0.2545], ["Mg", "1a", 0, 0, 0], ["Au", "1c", 0.5, 0.5, 0.5], ["Au", "1d", 0, 0, 0.5], ["Au", "2g", 0, 0.5, 0.8687], ["Al", "1b", 0.5, 0.5, 0], ["Al", "2g", 0, 0.5, 0.6158]], "relaxed_in": "r²SCAN", "starting_structure": "a calculated one from the Alexandria database"}, "values": {"unscreened_plasma_energy_of_free_electrons_eV": 4.14, "least_unscreened_plasma_energy_over_polarisations_eV": 3.56, "polarisation_of_plasmon_and_onset": "across c", "lowest_plasmon_eV": 8.15, "interband_onset_eV": null, "reflectance_percent": {"450 nm": 63, "550 nm": 66, "633 nm": 64, "650 nm": 65}, "permittivity_at_633_nm": {"ε1": -9.3, "ε2": 16}, "interband_ε2": {"0.5 eV": 76, "0.75 eV": 42, "1 eV": 34, "1.25 eV": 30, "1.5 eV": 26, "2 eV": 16, "3 eV": 6.3, "5 eV": 6.4}, "plasmonic_quality_−ε1/ε2_at_633_nm": 0.58, "colour_CIELAB": {"L*": 84, "a*": -2, "b*": 2, "C*": 3}, "sunlight_absorbed_by_an_opaque_piece_percent": 33, "daylight_through_a_10_nm_film_percent": 29, "width_of_hyperbolic_range_eV": 0.0, "absorption_of_a_small_sphere_in_water_um2_per_um3": {"400 to 700 nm": 26, "700 to 1350 nm": 4.7}, "mean_interband_ε2_from_800_to_2500_nm": 38}, "ground_state": {"method": "r²SCAN", "program": "dft", "energy_above_hull_meV_per_atom": 43, "magnetic_order": "none"}, "notes_on_the_results": {"notes": ["The free electrons' plasma energy is 4.14 eV (4.4 across c and 3.6 along c). The plasmon is given for light polarised across c, where the crystal conducts best. That polarisation's ε₁ first rises through zero at 4.25 eV, but with an ε₂ of 4.0 that is too damped to count as a plasmon. With such a loss a zero counts only if its width is under a fifth of its energy, and this one's width is 2.07 eV. The lowest zero that is sharp, or has little loss, is the plasmon at 8.15 eV.", "Up to 8 eV, the mean ε₂ of the transitions between bands has a local peak of 6.3 at 5.1 eV. For light polarised across c, the ε₂ of the transitions between bands is already over 1 at 0.3 eV, the lowest energy that is looked at, so no onset is given. A clear window, in which it stays under 1 just above the plasmon, is looked for only where the plasmon lies under 5 eV.", "Between 0.5 and 5 eV, a small sphere of it in water absorbs with its most prominent peak at 3.67 eV, where its cross-section for each volume is 78 μm² per μm³ and ε is −2.6 + 4.1i for the polarisation that absorbs most. The sphere's plasmon needs ε₁ near −3.5 and a small ε₂.", "From 3.61 eV to 4.25 eV, ε₁ is negative for one polarisation and positive for another. But to count as hyperbolic it has to be larger in size than ε₂ in both, and no such range is 0.05 eV wide. Within that stretch it comes nearest at 3.90 eV, where ε is −1.4 + 4.0i across c and 1.5 + 4.0i along c."]}, "run_times": {"this_property": ["r²SCAN single point with independent-particle optics (10 atoms, 294 k-points, 147-point k-mesh for the optics, 137 bands, k·p interpolation between the k-points): 74 s on 4 vCPUs (AMD EPYC)."]}}